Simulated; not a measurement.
{"formula": "BaAu3Ga4", "space_group": "P4/mmm", "property": "optical response and colour of a metal", "method": {"name": "r²SCAN", "program": "dft", "known_error": "In our tests on 21 metals, its reflectance near 633 nm missed the measured one by 4 percentage points in the median, but by 19 to 28 in copper, TiN and AuAl₂, and in an earlier test by 38 in VN."}, "notes": ["The spectrum is that of independent particles, without local fields or spin–orbit coupling. The free electrons' damping isn't calculated, but taken as 0.1 eV. The transitions between bands are smeared by 0.1 eV, and their lifetimes, which would smooth peaks and dips, are left out.", "A reflectance is a flat surface's at normal incidence, and the colour is that of its mirror reflection in daylight. They and ε are means over polarisations. The film is free-standing and has that mean ε, and the sunlight is AM1.5G. The sphere is far smaller than the wavelength, and a value for a range is a mean over photon energy. The dip is the lowest clear local minimum from 390 to 750 nm, and its place is only rough.", "r²SCAN puts the filled d bands of Au too high, so any transitions from them begin too low, in a true metal by some tenths of an eV.", "The lowest plasmon is taken as the first energy at which ε₁ rises through zero with an ε₂ under 2, or under 5 if that zero is sharp. The strongest peak of energy loss can lie far higher. Over 8 eV ε₁ often grazes zero, so the plasmon can be many eV wide, and another zero could have counted. Its energy hasn't been tested against measurement."], "values": {"unscreened_plasma_energy_of_free_electrons_eV": 5.63, "least_unscreened_plasma_energy_over_polarisations_eV": 3.83, "polarisation_of_plasmon_and_onset": "across c", "lowest_plasmon_eV": 11.91, "interband_onset_eV": null, "reflectance_percent": {"450 nm": 64, "550 nm": 71, "633 nm": 71, "650 nm": 71}, "permittivity_at_633_nm": {"ε1": -17, "ε2": 22}, "dip_in_reflectance": {"wavelength_nm": 740, "reflectance_percent": 67}, "interband_ε2": {"0.5 eV": 50, "0.75 eV": 34, "1 eV": 34, "1.25 eV": 41, "1.5 eV": 30, "2 eV": 20, "3 eV": 7.6, "5 eV": 4.5}, "plasmonic_quality_−ε1/ε2_at_633_nm": 0.8, "colour_CIELAB": {"L*": 87, "a*": -3, "b*": 5, "C*": 6}, "sunlight_absorbed_by_an_opaque_piece_percent": 31, "daylight_through_a_10_nm_film_percent": 23, "width_of_hyperbolic_range_eV": 0.0, "absorption_of_a_small_sphere_in_water_um2_per_um3": {"400 to 700 nm": 17, "700 to 1350 nm": 3.9}, "mean_interband_ε2_from_800_to_2500_nm": 37}, "structure": {"cell": {"a": 4.516, "c": 8.448}, "sites": [["Ba", "1a", 0, 0, 0], ["Au", "1b", 0, 0, 0.5], ["Au", "2h", 0.5, 0.5, 0.1716], ["Ga", "4i", 0, 0.5, 0.3328]], "relaxed_in": "r²SCAN", "starting_structure": "a calculated one from the Alexandria database"}, "ground_state": {"method": "r²SCAN", "program": "dft", "energy_above_hull_meV_per_atom": 0, "magnetic_order": "none"}, "notes_on_the_results": {"notes": ["The free electrons' plasma energy is 5.63 eV (6.3 across c and 3.8 along c). The plasmon is given for light polarised across c, where the crystal conducts best. With the transitions between bands, the lowest plasmon lies at 11.91 eV, where that polarisation's ε₁ rises through zero and ε₂, with the free electrons' part, is 1.1.", "Up to 8 eV, the mean ε₂ of the transitions between bands has a local peak of 42 at 1.2 eV. For light polarised across c, the ε₂ of the transitions between bands is already over 1 at 0.3 eV, the lowest energy that is looked at, so no onset is given. A clear window, in which it stays under 1 just above the plasmon, is looked for only where the plasmon lies under 5 eV.", "At 633 nm, by axis, ε is −23 + 23i across c and −5.6 + 19i along c. Depending on the polarisation, it reflects 77% across c and 59% along c, a contrast of 18 points.", "The absorption of a small sphere of it in water has no strong, clear peak between 0.5 and 5 eV, but rises to 94 μm² per μm³ by 5 eV. The sphere's plasmon needs ε₁ near −3.5 and a small ε₂.", "From 2.77 eV to 3.20 eV, ε₁ is negative for one polarisation and positive for another, and that is the widest of several such stretches. But to count as hyperbolic it has to be larger in size than ε₂ in both, and no such range is 0.05 eV wide. Within that stretch it comes nearest at 2.88 eV, where ε is −8.8 + 6.0i across c and 0.84 + 11i along c."]}, "run_times": {"this_property": ["r²SCAN single point with independent-particle optics (8 atoms, 384 k-points, 192-point k-mesh for the optics, 117 bands, k·p interpolation between the k-points): 71 s on 4 vCPUs (AMD EPYC)."]}}